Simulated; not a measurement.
{"formula": "Mg2GeO4", "space_group": "Pnma", "property": "point defect", "of": {"defect": "Cl on O's site", "site": ["O", "8d", 0.1647, 0.521, 0.2661]}, "method": {"name": "r²SCAN supercell at one k-point, searched from several starting structures in PBEsol, relaxed in VASP, given its energies by single points in our DFT code, corrected for its size, and set against HSE06's band edges", "program": "VASP 6.6.1 for the supercells' structures, with our DFT code for their energies, our DFT code for the band edges and the permittivity, and pydefect 0.10.1 for the correction", "known_error": "Twenty donors' levels were 0.15 eV from measured ones on average, but the seven deeper than 0.1 eV were 0.4 off and the worst 1.4; formation energies were 0.5 eV off for Schottky and Frenkel pairs, nearly all in halides, and a like calculation of neutral oxygen vacancies was 0.8 eV off. All those tests but the oxygen vacancies' had VASP's energies for the supercells, and not our DFT code's. The cells weren't relaxed again in our DFT code, which would usually change the energies only slightly. A capture's relaxation and emission peak are more sensitive to that."}, "notes": ["Charges from +1 to −1 were calculated, in a supercell of 112 atoms whose images lie 11.5 Å apart. There, at one mean-value k-point, away from Γ, VASP relaxed twelve defect structures with PBEsol, and then, with r²SCAN, the best at each charge that the defect held. A relaxation stops, often at its first step in the second functional, once it is predicted to gain under 4 meV more in the first or 8 meV in the second, and that gain is counted. One that runs out of steps may have up to 50 meV left. The size correction (after Kumagai and Oba) uses a static permittivity of 7.4 to 7.7 by axis. Of three sites it is on the one that is lowest at a charge of +1, by 0.31 and 1.62 eV in PBEsol. Its other charges were started only there, and on another site its levels may differ.", "The remaining notes are on the crystal's structure and ground state.", "A real form can lie above another if it is made at high pressure or temperature. DFT can also misrank two forms, as r²SCAN puts rutile above anatase, and hcp Co above bcc.", "The gap in r²SCAN is typically 20 to 30% too narrow, by our tests."], "caution": "Some of these results are doubtful; see the notes after them.", "values": {"host_band_gap_eV": 5.47, "stable_charges": [1, -1], "transition_levels": [{"charges": "+1/-1", "above_valence_band_eV": 4.62, "below_conduction_band_eV": 0.85}], "formation_energy_with_fermi_level_at_valence_band_top_eV": {"+1": -1.5, "0": 3.27, "-1": 7.75}, "formation_energy_with_fermi_level_in_mid_gap_eV": 1.24, "growth_for_these_energies": {"favours_the_defect": "most", "chemical_potentials_from_elements_at_0_K_eV": {"Cl": -1.62, "O": -2.83}, "in_equilibrium_with": ["elemental Ge", "solid MgCl₂ from the Materials Project"]}, "capture_of_a_carrier": {"charge_before": -1, "captures": "hole", "zero_phonon_line_eV": 4.48, "relaxation_energy_eV": null, "mean_phonon_energy_meV": null, "huang_rhys_factor": null, "classical_barrier_to_nonradiative_capture_eV": null, "emission_peak_if_radiative_eV": null, "emission_width_at_300_K_eV": null}}, "structure": {"cell": {"a": 10.292, "b": 6.023, "c": 4.913}, "sites": [["Mg", "4a", 0, 0, 0], ["Mg", "4c", 0.2243, 0.25, 0.4928], ["Ge", "4c", 0.4053, 0.25, 0.9356], ["O", "4c", 0.06, 0.25, 0.7292], ["O", "4c", 0.4082, 0.25, 0.2883], ["O", "8d", 0.1647, 0.521, 0.2661]], "relaxed_in": "r²SCAN", "starting_structure": "a calculated one from the Materials Project"}, "ground_state": {"method": "r²SCAN", "program": "our DFT code", "energy_above_hull_meV_per_atom": 18, "magnetic_order": "none"}, "notes_on_the_results": {"notes": ["Aligned by the mean electrostatic potential, HSE06's valence-band top lies 0.85 eV below r²SCAN's, and its conduction-band bottom 0.27 eV above r²SCAN's, whose gap is 4.35 eV with the supercell's settings. Unless it is said below, a deep level stays put while those edges move, so its depth changes by that edge's shift.", "The formation energies and levels are from single points in our DFT code with r²SCAN, at the same k-point, on the structures that VASP relaxed: the perfect cell's and the defect's at charges of +1, 0 and −1. The elements' energies are our DFT code's too, as the chemical potentials are. The structures, the spins, the orbitals that decide which states count and the relaxation that follows a capture are VASP's. So are r²SCAN's own gap and band edges above, and the energy by which the perfect crystal traps a carrier, which therefore compares only roughly with the energies here.", "The level (+1/−1) takes more than one electron at once (negative U), and there the charge 0 lies 0.15 eV higher.", "At a charge of +1, it has 1 Ge at 2.24 Å and 3 Mg at 2.37 to 2.48 Å, where O had 1 Ge at 1.76 Å and 3 Mg at 2.07 to 2.24 Å. At a charge of −1, it has 3 Mg at 2.30 to 2.41 Å and 1 Ge at 2.80 Å, where O had 1 Ge at 1.76 Å and 3 Mg at 2.07 to 2.24 Å, and one Ge atom has moved 0.9 Å away from the defect's site.", "At a charge of −1 the defect can capture a hole from the valence-band top, which frees 4.48 eV. The energy that the atoms then give to phonons is too sensitive to the small forces that were left on the initial structure, so it isn't given, and nor is what follows from it. Any error in HSE06's gap passes into these energies. This capture is at the level (0/−1), 4.48 eV above the valence-band top and 1.00 eV below the conduction-band bottom. That isn't among the levels above, since the state at a charge of 0 misses being stable by 0.15 eV where it comes nearest. In that state, with one unpaired electron and 70% of the atoms' spin on one Ge and three O, it has 3 Mg at 2.34 to 2.43 Å and 1 Ge at 2.52 Å, where O had 1 Ge at 1.76 Å and 3 Mg at 2.07 to 2.24 Å, and one Ge atom has moved 0.7 Å away from the defect's site. The hole is taken from its band's edge, though by this method it first traps itself in this crystal, by 0.74 eV, which would lower the zero-phonon line by as much.", "Cl₂ and O₂ are taken as no richer than at 1000 K and 1 bar, and all else is at 0 K. With the Fermi level less than 1.50 eV above the valence-band top its energy is below zero, so it would form until it had pushed the Fermi level back.", "Only the nearest neighbours are listed, so longer bonds may be left out. HSE06 often makes so wide a gap too narrow, by a few tenths of an eV or, in the widest, by over 2 eV, so levels may lie further from one edge or both than is given, and one just inside the true gap may be missed. The edges' error also passes into the formation energies of charged states, and of those with a shallow or localised carrier.", "The remaining notes are on the crystal's structure and ground state.", "The crystal lies 18 meV per atom above another structure of this formula, a measured one (COD 9010486) in space group Fd-3m."]}, "run_times": {"this_property": ["Our DFT code, r²SCAN single point, 5 runs: from 12 s (28 atoms, 36 k-points) to 77 s (112 atoms, 1 k-point) on 4 vCPUs, summing to 3.5 min.", "Our DFT code, HSE06 single point (28 atoms, 16 k-points): 42 s on 16 vCPUs (AMD EPYC).", "Our DFT code, r²SCAN single point with band energies (28 atoms, 64 k-points, bands at 4 k-points): 22 s on 4 vCPUs (AMD EPYC).", "Our DFT code, r²SCAN DFPT Γ-point phonons, permittivity and Born charges with their ground state (28 atoms, 36 k-points, further k-points of its own for the field's response): 74 s on 16 vCPUs (AMD EPYC).", "pydefect, finite-size charge corrections, 12 runs: 2 to 3 s each on 4 vCPUs, summing to 25 s.", "Its runs, timed or not, include those on the perfect crystal, and any on an element, but not those behind its hull of competing phases."]}}